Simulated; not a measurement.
{"formula": "TlAgTcBr6", "space_group": "P312", "property": "relaxed structure and formation energy", "method": {"name": "r²SCAN+rVV10", "program": "our DFT code"}, "notes": ["A learned potential took the relaxation's first steps, and DFT finished it. No distortion of lower symmetry was looked for, except any that an order of spins or orbitals brings, so the crystal may be unstable against one.", "The values with spin–orbit coupling rest on a further run, with no atom moved and the spins started along c. All the others leave it out. In our tests on six compounds, our DFT code and VASP differed by 0.01 eV per atom on average in the coupling's effect on the formation energy.", "The hull is built from a list of measured and predicted phases of these elements, in the same method. Most of those were relaxed by a learned potential and then loosely by DFT, which in a few left the potential's cell as it was.", "In our tests the cohesive energies of 22 transition metals missed by 0.4 eV per atom on average, and a compound carries its elements' errors in proportion.", "Without spin–orbit coupling, which lowers free atoms of Tl, Pb, Bi and Po, the cohesive energy is too high.", "The density takes Tc's mass number as 98.", "The formation energy is relative to hcp Tl, fcc Ag, hcp Tc and solid Br₂.", "Our list of phases has no other structure of this formula, so none was compared.", "Technetium has no stable isotope, so this crystal is radioactive.", "Its gap is called direct or indirect in the zone of the magnetic cell, which is twice as large as the crystal's primitive cell and folds its bands.", "Without a U, the gap in r²SCAN+rVV10 of a compound with moments on an open d shell can be several times too narrow.", "r²SCAN+rVV10 can choose the wrong magnetic order, or give one to a crystal that really has none."], "caution": "Some of these results are doubtful; see the notes after them.", "structure": {"cell": {"a": 7.058, "c": 6.655}, "sites": [["Tl", "1a", 0, 0, 0], ["Ag", "1d", "1/3", "2/3", 0.5], ["Tc", "1f", "2/3", "1/3", 0.5], ["Br", "6l", 0.387, 0.0338, 0.7211]], "relaxed_in": "r²SCAN+rVV10", "before_relaxation": {"source": "a calculated one from the Alexandria database", "space_group": "P312", "cell": {"a": 7.186, "c": 6.951}, "sites": [["Tl", "1a", 0, 0, 0], ["Ag", "1d", "1/3", "2/3", 0.5], ["Tc", "1f", "2/3", "1/3", 0.5], ["Br", "6l", 0.3888, 0.0361, 0.7117]]}}, "values": {"formation_energy_eV_per_atom": -0.604, "energy_above_hull_meV_per_atom": 64, "cohesive_energy_eV_per_atom": 2.94, "band_gap_eV": 0.98, "gap_is_direct": false, "least_direct_gap_eV": 1.07, "density_g_per_cm3": 5.15, "volume_Å3_per_atom": 31.9, "magnetic_order": "antiferromagnetic", "kind_of_order_is_decided_in_this_method": true, "net_moment_μB_per_formula_unit": 0.0, "formation_energy_with_spin_orbit_eV_per_atom": -0.582, "band_gap_with_spin_orbit_eV": 0.89, "dimensions_of_bonding": 3, "is_polar": false, "nearest_neighbours_Å": {"Tc–Br": 2.52, "Ag–Br": 2.84, "Tl–Br": 3.21}, "neighbours": {"Tl": "6 Br at 3.21 Å [TlBr₆ octahedron, angles 85 to 96°]", "Ag": "6 Br at 2.84 Å [AgBr₆ octahedron, angles 75 to 96°]", "Tc": "6 Br at 2.52 Å [TcBr₆ octahedron, angles 87 to 95°]", "Br": "1 Tc at 2.52 Å, 1 Ag at 2.84 Å (Tc–Br–Ag 99°) and 1 Tl at 3.21 Å"}, "lowest_mixture_of_other_formulas": [{"formula": "Ag2TcBr6", "space_group": "R-3", "share_of_atoms": 0.5, "formation_energy_eV_per_atom": -0.522, "structure_is_from": "our own calculations"}, {"formula": "Tl2TcBr6", "space_group": "Fm-3m", "share_of_atoms": 0.5, "formation_energy_eV_per_atom": -0.815, "structure_is_from": "OQMD"}], "energy_above_that_mixture_meV_per_atom": 64}, "notes_on_the_results": {"notes": ["Through its 6 Br, Tl shares corners with 6 Ag and 6 Tc. Through its 6 Br, Ag shares edges with 3 Tc, and corners with 6 Tl. Through its 6 Br, Tc shares edges with 3 Ag, and corners with 6 Tl.", "In its magnetic order, a distortion strains the crystal by up to 0.9% and shifts atoms by up to 0.03 Å, which is averaged out in the structure that is given."], "on_the_method": {"known_error": "On compounds with a large volume per atom in our tests, it missed measured formation enthalpies by 0.06 eV per atom and volumes by 1.7% on average. Its competing phases and elements may have used any of our builds. Put on one zero, their energies agreed within 0.13 meV per atom in nine of ten, but about one magnetic run in fifty ended in another state."}}, "run_times": {"relaxation_and_ground_state": ["The learned potential PET-MAD, first guess at the structure, which DFT may not use (9 atoms): 16 s on 4 vCPUs (AMD EPYC).", "Our DFT code, r²SCAN+rVV10 single point, 4 runs (9 atoms): from 9 s (80 k-points, light settings) to 22 s (4×4×4 k-mesh, spin-polarised) on 4 vCPUs (Intel Xeon), summing to 71 s.", "Our DFT code, r²SCAN+rVV10 single point, 4 runs (spin-polarised): from 10 s to 17 s (both of those: 18 atoms, 48 k-points, light settings) on 16 vCPUs (Intel Xeon), summing to 55 s.", "Our DFT code, r²SCAN+rVV10 relaxation, 4 runs (spin-polarised): from 13 s (9 atoms, 150 k-points, 2 steps) to 34 s (18 atoms, 96 k-points, 7 steps) on 16 vCPUs, summing to 78 s.", "Our DFT code, r²SCAN+rVV10 single point with band energies, 3 runs (18 atoms, spin-polarised): from 11 s (12 k-points, bands at 12 k-points) to 66 s (96 k-points, bands at 51 k-points) on 16 vCPUs, summing to 2.0 min.", "Our DFT code, r²SCAN+rVV10+SOC single point with band energies (18 atoms, 12 k-points, bands at 12 k-points): 38 s on 16 vCPUs (Intel Xeon).", "Together these used 84 vCPU-minutes."]}}